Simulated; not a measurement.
{"formula": "NbBr4", "space_group": "C2/m", "property": "electronic permittivity and Born charges", "method": {"name": "HSE06 perturbation theory, with the ions held, on the structure from r²SCAN+rVV10", "program": "dft", "known_error": "In our tests of HSE06 on 19 crystals without moments, the electronic permittivity was typically 2% from the measured one, and at worst 35% too low."}, "notes": ["The indices and the reflectance, at normal incidence, hold well below the gap and above the vibrations, and the polarisability is by Clausius and Mossotti's relation. A single permittivity is a mean over directions, and the single index and the reflectance follow from the mean electronic permittivity. The principal indices are listed lowest first, and the birefringence is their spread.", "Tensors have x along a and y in the plane of a and b, and a Born tensor is that of the atom at its site's listed position, with a row for each direction of the field. An element's sites are numbered in the structure's order.", "The structure's stability wasn't tested in HSE06."], "caution": "Some of these results are doubtful; see the notes after them.", "structure": {"cell": {"a": 12.381, "b": 7.158, "c": 8.668, "beta": 131.66}, "sites": [["Nb", "4g", 0, 0.2161, 0], ["Br", "4i", 0.2196, 0, 0.1794], ["Br", "4i", 0.3091, 0, 0.8431], ["Br", "8j", 0.0329, 0.2449, 0.3129]], "relaxed_in": "r²SCAN+rVV10", "starting_structure": "a measured one from the Crystallography Open Database"}, "values": {"electronic_permittivity": 5.02, "refractive_index": 2.24, "principal_refractive_indices": [1.971, 2.197, 2.519], "birefringence": 0.547, "reflectance_below_the_gap": 0.147, "electronic_polarisability_Å3_per_formula_unit": 19.6, "electronic_permittivity_tensor": [[4.27, 0, -0.46], [0, 6.34, 0], [-0.46, 0, 4.44]], "born_charges_e": [{"site": "Nb", "mean": 3.65, "tensor": [[3.08, 0, -1.23], [0, 3.96, 0], [-1.14, 0, 3.91]]}, {"site": "Br1", "mean": -0.45, "tensor": [[-0.53, 0, -0.4], [0, -0.47, 0], [-0.4, 0, -0.33]]}, {"site": "Br2", "mean": -1.12, "tensor": [[-0.59, 0, -0.21], [0, -2.34, 0], [-0.22, 0, -0.42]]}, {"site": "Br3", "mean": -1.04, "tensor": [[-0.98, 0.11, 0.92], [0.26, -0.57, -0.37], [0.88, -0.15, -1.58]]}]}, "ground_state": {"method": "r²SCAN+rVV10", "program": "dft", "energy_above_hull_meV_per_atom": 0, "magnetic_order": "none"}, "notes_on_the_results": {"notes": ["Where the gap without exact exchange is narrow or closed, as it is here, HSE06's electronic permittivity can be far off.", "The remaining notes are on the crystal's structure and ground state.", "At its size, the gap in r²SCAN+rVV10 is typically 20 to 40% too narrow, by our tests, and can be under half the real one."]}, "run_times": {"this_property": ["HSE06 single point (10 atoms, 3×3×3 k-mesh): 14 s on 16 vCPUs (Intel Xeon).", "HSE06 DFPT permittivity and Born charges with their ground state (10 atoms, 3×3×3 k-mesh, further k-points of its own for the field's response): 96 s on 32 vCPUs (Intel Xeon).", "Together these used 55 vCPU-minutes."]}}